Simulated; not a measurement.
{"formula": "LiSrBiS3", "space_group": "P2_1/m", "property": "effective masses", "method": {"name": "r²SCAN without spin–orbit coupling or phonons, as the bare bands' conductivity masses, averaged over each edge's carriers at 300 K", "program": "The DFT code and BoltzTraP2 26.3.1", "known_error": "Without spin–orbit coupling, masses in compounds of Tl, Pb, Bi, Po or At can be far off, and in our tests on two lead chalcogenides were about four times the measured ones or more."}, "notes": ["A carrier's mass is the harmonic mean over directions.", "The distance to the next band is the least at one k-point, among the states within 0.1 eV of the edge.", "Spin–orbit coupling on its heavy atoms can change the masses markedly.", "Coordinates of k are in the reciprocal axes of the conventional cell.", "The remaining notes are on the crystal's structure and ground state.", "Without spin–orbit coupling, the gap in r²SCAN of a compound of Pb, Bi or Po can be far wider than the real one, as it is in PbTe and Bi₂Te₃.", "With spin–orbit coupling a gap in r²SCAN is usually too narrow, so it needn't be nearer the real one than the gap without."], "structure": {"cell": {"a": 8.477, "b": 4.042, "c": 8.686, "beta": 103.11}, "sites": [["Li", "2e", 0.087, 0.25, 0.0884], ["Sr", "2e", 0.187, 0.25, 0.7351], ["Bi", "2e", 0.6688, 0.25, 0.6674], ["S", "2e", 0.1082, 0.25, 0.37], ["S", "2e", 0.5683, 0.25, 0.3308], ["S", "2e", 0.7994, 0.25, 0.9937]], "relaxed_in": "r²SCAN", "starting_structure": "a calculated one from the Alexandria database"}, "values": {"electron_mass_mₑ": 0.44, "electron_masses_by_direction_mₑ": {"along b": 0.2, "at 2° from a": 0.66, "at 2° from the normal to the ab plane": 7.1}, "electron_density_of_states_mass_mₑ": 0.92, "effective_density_of_conduction_states_at_300_K_per_cm3": 2.2e+19, "conduction_bottom_at": "zone-boundary point k = (0.5, 0, −0.5)", "distance_to_the_next_conduction_band_eV": 0.36, "hole_mass_mₑ": 1.3, "hole_masses_by_direction_mₑ": {"at 18° from [101]": 0.83, "along b": 1.4, "at 17° from [10−1]": 3.6}, "hole_density_of_states_mass_mₑ": 2.8, "effective_density_of_valence_states_at_300_K_per_cm3": 1.2e+20, "valence_top_at": "near k = (0.46, 0, 0.12)", "distance_to_the_next_valence_band_eV": 0.21}, "ground_state": {"method": "r²SCAN", "program": "dft", "energy_above_hull_meV_per_atom": 34, "magnetic_order": "none"}, "run_times": {"this_property": ["r²SCAN single point with band energies, 6 runs (12 atoms, 36 k-points): from 10 s (bands at 196 k-points) to 30 s (bands at 263 k-points) on 16 vCPUs (Intel Xeon), summing to 2.0 min.", "r²SCAN single point with band energies (12 atoms, 36 k-points, bands at 1 k-point): 12 s on 4 vCPUs (Intel Xeon).", "BoltzTraP2, band interpolation and Boltzmann transport (12 atoms, 4 bands, 759 irreducible k-points): 23 s on 4 vCPUs (AMD EPYC).", "Together these used 35 vCPU-minutes."]}}